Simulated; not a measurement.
{"material": "amorphous Hf₄₄Nb₃₀Zr₁₆Ta₁₀ oxide", "family": "amorphous high-κ oxides", "design": {"base": "Hf", "second": "Ta", "second_percent": 10, "third": "Nb", "third_percent": 30, "fourth": "Zr", "fourth_percent": 16, "nitrogen": 0}, "nominal_atomic_percent": {"Hf": 13.75, "Nb": 9.38, "O": 68.75, "Ta": 3.12, "Zr": 5.0}, "method": "The learned potential PET-MAD-S 1.6 cooled 6 melts of about 98 atoms (starting temperature 4100 to 4400 K) at 90 to 96 K/ps, with its pressure corrected to DFT's, to 45% of their starting temperature, and then to 300 K in a few ps. r²SCAN+rVV10 then relaxed each glass's atoms and volume at 0 K. Springs kept the hot anions from pairing. So fast a quench leaves more disorder than a real glass has, and the composition may really crystallise or unmix. VASP then calculated the cells in r²SCAN+rVV10 at one k-point, without spin. A cell counts as relaxed if no force is over 0.15 eV/Å. A learned potential proposes how the ions follow a strain or a field, and directions in which it slides are pinned. That can leave one cell's modulus a fifth too high. The moduli are Voigt's averages, an upper bound. Neighbours are counted within 1.32 times the cation's usual distance to its three nearest anions, and their means are over the cations. The mean bond length averages each kind of bond's median. The formation energy is from the elements' crystals and molecules, whose runs had their own cutoff and k-meshes, with no correction. The electrons' responses are plain r²SCAN's. The spectrum is of independent electrons on a finer mesh, with the empty bands raised by HSE06's shift. Tauc's line is fitted where α is 30,000 to 200,000 per cm, and no gap is given where it ends well below the cells' lowest transitions. The index is at 633 nm, from ε∞ in a finite field, with that spectrum's dispersion.", "check_against_measurements": {"summary": "Against measurements on dense films and bulk glasses of oxides and oxynitrides, this method's mean error, and its root-mean-square error in a change, were: density 1% low and 5% (45 cases); Young's modulus 18% low and 21% (29 cases); index 1% high and 3% (34 cases); dielectric constant κ 3% low and 37% (76 cases); Tauc gap 13% low and 23% (31 cases, and 1 with no value). Over amorphous materials of all sorts, they were 1% high and 2% for 50 bond lengths, and 1% high and 13% for 53 coordination numbers. No formation energy or thermal conductivity was compared.", "properties": {"density": {"bar": "met", "least_change_taken_as_resolved": "12%"}, "Young's modulus": {"bar": "missed, with an error in a change of 21% (23% among films), against a bar of 11% and 64% for predicting no change", "least_change_taken_as_resolved": "26%"}, "refractive index": {"bar": "missed, with an error in a change of 4.1% among films, against a bar of 3.5% and 19% for predicting no change", "least_change_taken_as_resolved": "7%"}, "dielectric constant κ": {"bar": "missed, with an error in a change of 37% (45% among films), against a bar of 15% and 90% for predicting no change", "least_change_taken_as_resolved": "57%"}, "Tauc gap": {"bar": "missed, with an error in a change of 23%, against a bar of 9% and 39% for predicting no change", "least_change_taken_as_resolved": "26%"}, "mean bond length": {"bar": "missed, with an error in a change of 2.7% among films, against a bar of 2% and 22% for predicting no change", "least_change_taken_as_resolved": "4%"}, "mean coordination number": {"bar": "missed, with an error in a change of 13% (15% among films), against a bar of 10% and 69% for predicting no change", "least_change_taken_as_resolved": "17%"}}}, "density_g_per_cm3": {"mean": 7.09, "standard_error": 0.051, "cells": 6}, "youngs_modulus_gpa": {"mean": 123.063, "standard_error": 9.715, "cells": 5}, "refractive_index": {"mean": 2.151, "standard_error": 0.009, "cells": 4}, "static_dielectric_constant": {"mean": 20.935, "standard_error": 0.804, "cells": 4}, "tauc_gap_ev": {"mean": 4.401, "standard_error": 0.052, "cells": 4}, "mean_coordination": {"mean": 6.208, "standard_error": 0.07, "cells": 6}, "mean_bond_length_angstrom": {"mean": 2.061, "standard_error": 0.004, "cells": 6}, "formation_energy_ev_per_atom": {"mean": -3.362, "standard_error": 0.004, "cells": 6}, "reuss_lower_bound_on_youngs_modulus_gpa": 110.69, "neighbours": {"Hf": {"O": {"number": 6.444, "median_distance_angstrom": 2.106}}, "Nb": {"O": {"number": 5.833, "median_distance_angstrom": 1.973}}, "O": {"Hf": {"number": 1.299, "median_distance_angstrom": 2.106}, "Nb": {"number": 0.784, "median_distance_angstrom": 1.973}, "Ta": {"number": 0.261, "median_distance_angstrom": 1.988}, "Zr": {"number": 0.483, "median_distance_angstrom": 2.124}}, "Ta": {"O": {"number": 5.833, "median_distance_angstrom": 1.988}}, "Zr": {"O": {"number": 6.467, "median_distance_angstrom": 2.124}}}, "spectrum": {"note": "Near and below the gap it includes the defect states that so fast a quench leaves.", "photon_energy_ev": [3.4, 3.9, 4.4, 4.9, 5.4, 5.9, 6.4, 6.9, 7.4], "epsilon_2": [0.0, 0.002, 0.034, 0.418, 1.479, 2.843, 4.022, 4.71, 5.046]}, "notes_on_the_results": {"remarks": ["Cell 3 gave no elastic constants. They came out unstable, which this method's noise can cause.", "HSE06's highest filled and lowest empty levels at Γ, which may be a defect's, lie 3.85, 4.68, 4.50, 4.37 eV apart in the cells. It puts the six levels on each side of the gap 1.10 eV further apart, on average, than r²SCAN does.", "Tauc's line is fitted to the cells' mean r²SCAN spectrum of independent electrons, raised by that much, where α is 30,000 to 200,000 cm⁻¹. α first reaches 10,000 cm⁻¹ at 4.65 eV and 100,000 cm⁻¹ at 5.25 eV.", "The cells' own indices are 2.164, 2.156, 2.123, 2.161, and those cells' mean density is 7.075 g/cm³."]}, "run_times": ["melt and quench on the learned potential PET-MAD-S 1.6 (with VASP's single points, to correct its pressure), 6 runs (96 to 99 atoms): 4,127 to 12,843 s each on 4 vCPUs (AMD EPYC, Intel Xeon).", "r²SCAN+rVV10 relaxation in VASP, 6 runs (96 to 99 atoms): 256 to 2,530 s each on 16 vCPUs (AMD EPYC, Intel Xeon).", "r²SCAN response to a field in VASP, 4 runs (96 to 99 atoms): 1,507 to 3,408 s each on 16 vCPUs (AMD EPYC, Intel Xeon).", "r²SCAN+rVV10 force constants in VASP, 4 runs (96 to 99 atoms): 522 to 1,183 s each on 16 vCPUs (AMD EPYC, Intel Xeon).", "r²SCAN+rVV10 elastic constants in VASP, 5 runs (96 to 99 atoms): 623 to 1,358 s each on 16 vCPUs (AMD EPYC, Intel Xeon).", "HSE06 levels in VASP, 4 runs (96 to 99 atoms): 148 to 311 s each on 16 vCPUs (AMD EPYC, Intel Xeon).", "r²SCAN optical spectrum in VASP, 4 runs (96 to 99 atoms): 500 to 960 s each on 16 vCPUs (AMD EPYC, Intel Xeon).", "r²SCAN response to a field in VASP (again, by damped steps, as the Born charges had missed their sum rule) (99 atoms): 7,185 s on 16 vCPUs (AMD EPYC).", "r²SCAN+rVV10 elastic constants in VASP, with no result: 769 s on 16 vCPUs (AMD EPYC)."]}